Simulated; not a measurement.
{"formula": "Ag4In2Al", "space_group": "Cm", "property": "electric field gradients and quadrupole couplings", "method": {"name": "r²SCAN", "program": "dft", "known_error": "In our tests on 74 crystals, 83 quadrupole couplings of various elements lay typically 10% from the measured ones, and within 25% four times in five, though small ones can be far off."}, "notes": ["The gradients are for atoms at rest. Vzz is the tensor's principal value of largest size. A coupling is the size of eQVzz/h, for the isotope's tabulated quadrupole moment Q (Stone, IAEA, INDC(NDS)-0833, 2021). A site's number counts its element's sites in the structure's order.", "Spin–orbit coupling is left out, which can move the gradients at and beside In. In our tests it moved some heavy elements' by next to nothing, and Bi's in Bi₂Se₃ by over half."], "caution": "Some of these results are doubtful; see the notes after them.", "structure": {"cell": {"a": 5.3, "b": 3.099, "c": 16.08, "beta": 90.34}, "sites": [["Ag", "2a", 0, 0, 0], ["Ag", "2a", 0.0055, 0, 0.2573], ["Ag", "2a", 0.3444, 0, 0.3991], ["Ag", "2a", 0.3526, 0, 0.6976], ["In", "2a", 0.6776, 0, 0.8473], ["In", "2a", 0.6821, 0, 0.5481], ["Al", "2a", 0.6686, 0, 0.1294]], "relaxed_in": "r²SCAN", "starting_structure": "a calculated one from the Alexandria database"}, "values": {"sites": {"Ag1": {"Vzz_1e21_V_per_m2": null}, "Ag2": {"Vzz_1e21_V_per_m2": -1.72, "asymmetry": 0.16}, "Ag3": {"Vzz_1e21_V_per_m2": -0.46, "asymmetry": 0.07}, "Ag4": {"Vzz_1e21_V_per_m2": 0.94, "asymmetry": 0.58}, "In1": {"Vzz_1e21_V_per_m2": -5.18, "asymmetry": 0.33, "isotope": "115In", "quadrupole_coupling_size_MHz": 96.7, "highest_NQR_line_MHz": 16.0}, "In2": {"Vzz_1e21_V_per_m2": -4.77, "asymmetry": 0.16, "isotope": "115In", "quadrupole_coupling_size_MHz": 89.1, "highest_NQR_line_MHz": 14.8}, "Al": {"Vzz_1e21_V_per_m2": -1.85, "asymmetry": 0.06, "Vzz_axis": "along c", "isotope": "27Al", "quadrupole_coupling_size_MHz": 6.56, "highest_NQR_line_MHz": 1.97}}}, "ground_state": {"method": "r²SCAN", "program": "dft", "energy_above_hull_meV_per_atom": 84, "magnetic_order": "none"}, "notes_on_the_results": {"notes": ["In 10²¹ V/m², Vzz comes out as −0.35 (asymmetry 0.98) at Ag1. That isn't given as a value, since it changes much with the k-points.", "By Löwdin's projections, Al's p orbital along the axis of Vzz holds 1.00 electrons, and the two across it 0.72 each on average. These counts move charge from anions to cations, so they compare only between sites with like neighbours, and to about 0.03 electron. In our tests such counts followed large changes of a gradient, but not always those of about 10%.", "At Ag2, Ag3, Ag4, In1 and In2, a coarser mesh of k-points may change the gradient by up to a quarter, or by 0.04 × 10²¹ V/m² where it is small.", "Where the asymmetry is near 1, Vzz's sign and axis say little.", "The remaining notes are on the crystal's structure and ground state.", "The crystal's relaxation began in space group P1 with 7 atoms in the primitive cell, and ended within 0.03 Å of the higher symmetry of space group Cm."]}, "run_times": {"this_property": ["r²SCAN single point with electric field gradients, 2 runs (7 atoms): 41 s (1,638 k-points) and 1.7 min (3,276 k-points) on 16 vCPUs (AMD EPYC).", "r²SCAN single point (7 atoms, 768 k-points): 30 s on 16 vCPUs (AMD EPYC).", "Together these used 46 vCPU-minutes."]}}